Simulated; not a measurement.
{"material": "Sb₂Te₃ on GeI₂", "family": "stacked monolayers of unlike semiconductors", "design": {"first": "GeI2", "second": "Sb2Te3"}, "what": "The band offsets of one monolayer on another. The barrier for an electron is the second sheet's conduction edge less the first's, and for a hole the first's valence edge less the second's. Where a sheet's two faces are of different elements, the one named last faces the other sheet. A polar sheet's free structure may be given either way up. No sheet's stability was tested. Structures are Cartesian, in Å.", "method": "Each free sheet is relaxed in r²SCAN+rVV10 within its structure type, after a rough relaxation in PBEsol. Its band edges against the vacuum are HSE06's, with r²SCAN's shift by spin–orbit coupling. A slightly strained common cell, relaxed in r²SCAN+rVV10, adds the dipole that joining makes. It stands for a twisted or incommensurate stack, on which the spacing and binding depend. The sheets' mixing of states and screening of each other are left out, as are excitons, and an alloy is one ordered cell. All is in VASP, without spin polarisation.", "check_against_measurements": {"summary": "No barrier for electrons was scored against a measurement in this family. Five between dichalcogenides of Mo, W or Pt were missed by 0.07 eV on average (Baranowski 2017, Li 2021, Catanzaro 2023, Zhao 2024, Zhang 2025). The one that was found for another sheet, from MoS₂ into BN, is converted from two measurements for holes that disagree (Xing 2020, Huberich 2026), and the calculation is 1.3 eV under their mean. The barrier for holes failed its check, mostly through doubtful measurements that it missed by up to 2.8 eV, as from WSe₂ into SnS₂ (Zribi 2019). It was 0.4 to 0.5 eV too small into BN from three dichalcogenides (Ulstrup 2019, Sushko 2020, Magorrian 2022), and 0.4 too large from MoSe₂ into PbI₂ (Xiao 2020). From WS₂ into GaS it is 0.97 eV, against 0.58 for stoichiometric GaS and 0.92 for a sulphur-poor film (Lu 2021). The least change below is a guess from those misses. No binding energy was checked.", "properties": {"barrier for electrons": {"bar": "unchecked", "least_change_taken_as_resolved": "0.6 eV"}}, "failed": {"barrier for holes": "an error in a change of 1.12 eV, against a bar of 0.35 and 1.07 for predicting no change, mostly through three doubtful measurements among nine"}}, "first": {"name": "GeI2", "formula": "GeI2", "structure_type": "octahedra, like CdI₂", "edges_against_the_facing_vacuum_eV": {"r2SCAN": {"valence": -6.037, "conduction": -3.591}, "HSE06": {"valence": -6.323, "conduction": -3.517}, "HSE06_with_spin_orbit_shift": {"valence": -6.225, "conduction": -3.56}}, "edges_in_this_cell's_zone": ["0.31 Å⁻¹ from Γ", "Γ"], "gap_eV": 2.665, "least_direct_gap_eV": 3.06, "vacuum_rise_from_far_to_facing_side_eV": -0.0, "before_relaxing": {"symbols": ["I", "Ge", "I"], "cell": [[3.7037, 0.0, 0.0], [-1.85185, 3.207498, 0.0], [0.0, 0.0, 16.922763]], "positions": [[-0.0, 2.138332, 7.0], [0.0, 0.0, 8.461381], [1.85185, 1.069166, 9.922763]]}, "relaxed": {"symbols": ["I", "Ge", "I"], "cell": [[4.22701, 0.0, 0.0], [-2.113505, 3.660698, 0.0], [0.0, 0.0, 17.496438]], "positions": [[-0.0, 2.440465, 7.0], [-0.0, 0.0, 8.748219], [2.113505, 1.220233, 10.496438]]}}, "second": {"name": "Sb2Te3", "formula": "Sb2Te3", "structure_type": "five planes, like Bi₂Te₃", "edges_against_the_facing_vacuum_eV": {"r2SCAN": {"valence": -5.108, "conduction": -4.169}, "HSE06": {"valence": -5.252, "conduction": -4.156}, "HSE06_with_spin_orbit_shift": {"valence": -5.186, "conduction": -4.468}}, "edges_in_this_cell's_zone": ["0.35 Å⁻¹ from Γ", "Γ"], "gap_eV": 0.718, "least_direct_gap_eV": 0.953, "vacuum_rise_from_far_to_facing_side_eV": 0.0, "before_relaxing": {"symbols": ["Te", "Sb", "Te", "Sb", "Te"], "cell": [[4.245, 0.0, 0.0], [-2.1225, 3.676278, 0.0], [0.0, 0.0, 19.66]], "positions": [[0.0, 0.0, 7.0], [0.0, 2.450852, 8.415], [2.1225, 1.225426, 9.83], [0.0, 0.0, 11.245], [0.0, 2.450852, 12.66]]}, "relaxed": {"symbols": ["Te", "Sb", "Te", "Sb", "Te"], "cell": [[4.262789, 0.0, 0.0], [-2.131394, 3.691684, 0.0], [0.0, 0.0, 21.381159]], "positions": [[0.0, 0.0, 7.0], [0.0, 2.461122, 8.701821], [2.131394, 1.230561, 10.690579], [-0.0, 0.0, 12.679337], [0.0, 2.461122, 14.381159]]}}, "alignment": "type I, with both carriers lowest in Sb₂Te₃", "barriers_from_first_into_second_eV": {"electron": -0.843, "hole": -1.104}, "stack": {"principal_strains": [[0.0042, 0.0042], [-0.0042, -0.0042]], "spacing_A": 3.717, "rigid_binding_meV_per_A2": 11.9, "rise_of_second_sheet_by_the_dipole_eV": 0.064, "before_relaxing": {"symbols": ["I", "Ge", "I", "I", "Ge", "I", "I", "Ge", "I", "I", "Ge", "I", "I", "Ge", "I", "I", "Ge", "I", "I", "Ge", "I", "Te", "Sb", "Te", "Sb", "Te", "Te", "Sb", "Te", "Sb", "Te", "Te", "Sb", "Te", "Sb", "Te", "Te", "Sb", "Te", "Sb", "Te", "Te", "Sb", "Te", "Sb", "Te", "Te", "Sb", "Te", "Sb", "Te", "Te", "Sb", "Te", "Sb", "Te"], "cell": [[11.231048, 0.0, 0.0], [-5.615524, 9.726374, 0.0], [0.0, 0.0, 28.504597]], "positions": [[4.813307, 0.926321, 7.0], [7.219959, 1.389482, 8.748219], [5.615524, 3.242125, 10.496438], [4.011089, 5.094767, 7.0], [6.417742, 5.557928, 8.748219], [4.813306, 7.41057, 10.496438], [0.802218, 2.315803, 7.0], [3.208871, 2.778964, 8.748219], [1.604435, 4.631606, 10.496438], [3.208871, 9.263213, 7.0], [0.0, 0.0, 8.748219], [9.626612, 1.852643, 10.496438], [0.0, 6.484249, 7.0], [2.406653, 6.94741, 8.748219], [0.802218, 8.800052, 10.496438], [8.022177, 3.705285, 7.0], [-0.802218, 4.168446, 8.748219], [-2.406653, 6.021088, 10.496438], [-4.011088, 7.873731, 7.0], [-1.604435, 8.336892, 8.748219], [2.406653, 0.463161, 10.496438], [1.914436, 8.506892, 21.504597], [2.716653, 6.191089, 19.802776], [0.310001, 6.65425, 17.814018], [1.914436, 8.506892, 15.82526], [2.716653, 6.191089, 14.123438], [5.123306, 5.727928, 21.504597], [5.925524, 3.412125, 19.802776], [3.518871, 3.875286, 17.814018], [5.123306, 5.727928, 15.82526], [5.925524, 3.412125, 14.123438], [8.332177, 2.948964, 21.504597], [9.134395, 0.633161, 19.802776], [6.727742, 1.096322, 17.814018], [8.332177, 2.948964, 15.82526], [9.134395, 0.633161, 14.123438], [-2.096653, 7.11741, 21.504597], [-1.294435, 4.801607, 19.802776], [7.52996, 5.264768, 17.814018], [-2.096653, 7.11741, 15.82526], [-1.294435, 4.801607, 14.123438], [1.112218, 4.338446, 21.504597], [1.914436, 2.022643, 19.802776], [-0.492217, 2.485804, 17.814018], [1.112218, 4.338446, 15.82526], [1.914436, 2.022643, 14.123438], [4.321089, 1.559482, 21.504597], [-0.492217, 8.970053, 19.802776], [-2.89887, 9.433214, 17.814018], [4.321089, 1.559482, 15.82526], [-0.492217, 8.970053, 14.123438], [0.31, 0.17, 21.504597], [6.727742, 7.580571, 19.802776], [4.321089, 8.043732, 17.814018], [0.31, 0.17, 15.82526], [6.727742, 7.580571, 14.123438]]}, "relaxed": {"symbols": ["I", "Ge", "I", "I", "Ge", "I", "I", "Ge", "I", "I", "Ge", "I", "I", "Ge", "I", "I", "Ge", "I", "I", "Ge", "I", "Te", "Sb", "Te", "Sb", "Te", "Te", "Sb", "Te", "Sb", "Te", "Te", "Sb", "Te", "Sb", "Te", "Te", "Sb", "Te", "Sb", "Te", "Te", "Sb", "Te", "Sb", "Te", "Te", "Sb", "Te", "Sb", "Te", "Te", "Sb", "Te", "Sb", "Te"], "cell": [[11.231048, 0.0, 0.0], [-5.615524, 9.726374, 0.0], [0.0, 0.0, 28.604939]], "positions": [[4.814914, 0.926352, 7.000698], [7.223089, 1.386855, 8.737704], [5.607649, 3.237715, 10.451207], [4.011211, 5.091835, 7.000308], [6.418018, 5.563408, 8.740289], [4.806671, 7.41158, 10.497103], [0.799502, 2.314491, 7.000093], [3.206862, 2.777961, 8.741202], [1.599893, 4.626823, 10.49667], [3.210966, 9.263121, 7.000442], [0.000843, -0.000562, 8.735596], [9.632748, 1.867266, 10.482814], [0.000901, 6.485638, 7.0], [2.409665, 6.952816, 8.745672], [0.817176, 8.797613, 10.481721], [8.020351, 3.706795, 7.000351], [-0.79959, 4.161148, 8.745295], [-2.412798, 6.027794, 10.49133], [-4.0111, 7.875037, 7.001648], [-1.612285, 8.337478, 8.743343], [2.410943, 0.452219, 10.492401], [1.913604, 8.50741, 21.604416], [2.71462, 6.190433, 19.899346], [0.308443, 6.653939, 17.910046], [1.91834, 8.506537, 15.909208], [2.717711, 6.194834, 14.192694], [5.12397, 5.728813, 21.604726], [5.924332, 3.412171, 19.898841], [3.521459, 3.876805, 17.906017], [5.122599, 5.731105, 15.912818], [5.932818, 3.415805, 14.229866], [8.332571, 2.947453, 21.604707], [9.133967, 0.634537, 19.900556], [6.726335, 1.097118, 17.90404], [8.334079, 2.949993, 15.915867], [9.127326, 0.619398, 14.204071], [-2.097567, 7.117052, 21.604715], [-1.293414, 4.803101, 19.898333], [7.529835, 5.26276, 17.90376], [-2.09853, 7.119766, 15.90718], [-1.28646, 4.794534, 14.196342], [1.112911, 4.338655, 21.604678], [1.913949, 2.02353, 19.901141], [-0.490127, 2.484222, 17.904404], [1.111461, 4.336657, 15.904147], [1.910304, 2.034048, 14.196287], [4.320765, 1.560142, 21.604939], [-0.490381, 8.968605, 19.899416], [-2.899373, 9.432297, 17.900867], [4.318205, 1.556365, 15.915492], [-0.50467, 8.971694, 14.204721], [0.310264, 0.169809, 21.604611], [6.728293, 7.579755, 19.903037], [4.32038, 8.04581, 17.901347], [0.310106, 0.168272, 15.90973], [6.735405, 7.581045, 14.191389]]}}, "run_times": ["r²SCAN+rVV10 relaxation of a free sheet in VASP, on 8×8 k-points, 2 runs (3 to 5 atoms): 462 to 645 s each on 16 vCPUs (AMD EPYC, Intel Xeon).", "r²SCAN and HSE06 bands of a free sheet in VASP, on 12×12 k-points, 2 runs (3 to 5 atoms): 121 to 214 s each on 16 vCPUs (AMD EPYC, Intel Xeon).", "r²SCAN bands of a free sheet with spin–orbit coupling in VASP, on 24×24 k-points, 2 runs (3 to 5 atoms): 313 to 425 s each on 16 vCPUs (AMD EPYC).", "r²SCAN+rVV10 search for the stack's spacing in VASP, on 2×2 k-points (56 atoms): 2,254 s on 60 vCPUs (AMD EPYC).", "r²SCAN+rVV10 relaxation of the stack in VASP, on 2×2 k-points (56 atoms): 1,048 s on 60 vCPUs (AMD EPYC).", "r²SCAN+rVV10 energy and dipole of the stack in VASP, on 2×2 k-points (56 atoms): 623 s on 60 vCPUs (AMD EPYC).", "r²SCAN+rVV10 energy and dipole of the stack's lower sheet in VASP, on 2×2 k-points (21 atoms): 1,206 s on 60 vCPUs (AMD EPYC).", "r²SCAN+rVV10 energy and dipole of the stack's upper sheet in VASP, on 2×2 k-points (35 atoms): 438 s on 60 vCPUs (AMD EPYC)."]}